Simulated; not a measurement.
{"formula": "AcPdI", "space_group": "R-3m", "property": "Bader charges", "method": {"name": "r²SCAN+rVV10, with Bader's analysis of the density", "program": "our DFT code", "known_error": "In our tests on over 100 crystals, our DFT code's and VASP's mean charges of an element differed by 0.01 e in the median, and by about 0.3 e at most, in perchlorates, where our DFT code's match a calculation with all the electrons."}, "notes": ["A Bader charge is not an oxidation state: in a salt it's usually smaller, and in an alloy it also counts how the atoms share the space.", "Our own script averages the atoms' charges, and gives any maximum of the density on a bond between two like atoms of a non-metal or metalloid to those atoms.", "The values leave out spin–orbit coupling."], "caution": "The crystal's structure or ground state is in some doubt; see the notes after the results.", "values": {"mean_charges_e": {"Pd": -1.1, "Ac": 1.82, "I": -0.72}, "mean_basin_volumes_Å3": {"Pd": 25.8, "Ac": 26.5, "I": 51.9}}, "structure": {"cell": {"a": 4.539, "c": 35.253}, "sites": [["Pd", "6c", 0, 0, 0.1582], ["Ac", "6c", 0, 0, 0.4441], ["I", "6c", 0, 0, 0.2857]], "relaxed_in": "r²SCAN+rVV10", "starting_structure": "a calculated one from the Alexandria database"}, "ground_state": {"method": "r²SCAN+rVV10", "program": "our DFT code", "energy_above_hull_meV_per_atom": 22, "magnetic_order": "none"}, "notes_on_the_results": {"notes": ["The remaining notes are on the crystal's structure and ground state.", "In r²SCAN+rVV10, a gap as narrow as this crystal's is often half the real one, or less."]}, "run_times": {"this_property": ["Our DFT code, r²SCAN+rVV10 single point with Bader charges (6 atoms, 242 k-points): 48 s on 4 vCPUs (Intel Xeon)."]}}